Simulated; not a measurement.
{"formula": "C6H10N8O8Zn3", "space_group": "P2_1/c", "property": "spin–orbit splittings at the band edges", "method": {"name": "r²SCAN with spin–orbit coupling", "program": "dft", "known_error": "In our tests on 11 semiconductors with no atom heavier than tellurium, r²SCAN's split-off energies were typically 5% under the measured ones (in Carrier and Wei, arXiv:cond-mat/0403409), while its gaps are usually too narrow, and its spin splittings have had only one test against measurement (Sakano et al., arXiv:1205.3005)."}, "notes": ["The bands, and so the gap, were made self-consistent with spin–orbit coupling, with no atom moved.", "The crystal has an inversion, which with time reversal keeps every level twofold, so no band's spins are split.", "Coordinates of k are in the reciprocal axes of the conventional cell.", "The remaining notes are on the crystal's structure and ground state.", "The gap in r²SCAN+rVV10 is typically 20 to 30% too narrow, by our tests."], "values": {"r²SCAN_gap_without_the_coupling_eV": 4.7, "r²SCAN_gap_with_the_coupling_eV": 4.7, "valence_top_at": "Γ", "conduction_bottom_at": "zone-boundary point k = (0.5, 0, 0)", "valence_spin_splitting_meV": 0, "valence_spin_splitting_coefficient_α_eV_Å": 0, "conduction_spin_splitting_meV": 0, "conduction_spin_splitting_coefficient_α_eV_Å": 0}, "structure": {"cell": {"a": 7.563, "b": 14.565, "c": 6.453, "beta": 98.85}, "sites": [["Zn", "2a", 0, 0, 0], ["Zn", "4e", 0.4562, 0.2105, 0.2006], ["C", "4e", 0.2744, 0.6385, 0.7003], ["C", "4e", 0.3936, 0.0262, 0.174], ["C", "4e", 0.4199, 0.5708, 0.7562], ["O", "4e", 0.0354, 0.5493, 0.1937], ["O", "4e", 0.2545, 0.0535, 0.0614], ["O", "4e", 0.3445, 0.2383, 0.4416], ["O", "4e", 0.4733, 0.5788, 0.2687], ["N", "4e", 0.022, 0.7057, 0.6191], ["N", "4e", 0.1014, 0.623, 0.6342], ["N", "4e", 0.1412, 0.7315, 0.1738], ["N", "4e", 0.3016, 0.7286, 0.7258], ["H", "4e", 0.0804, 0.613, 0.1886], ["H", "4e", 0.1162, 0.5117, 0.1283], ["H", "4e", 0.2206, 0.2593, 0.4124], ["H", "4e", 0.4467, 0.5661, 0.9279], ["H", "4e", 0.4558, 0.0971, 0.7888]], "relaxed_in": "r²SCAN+rVV10", "starting_structure": "a measured one from the Crystallography Open Database"}, "ground_state": {"method": "r²SCAN+rVV10", "program": "dft", "energy_above_hull_meV_per_atom": 172, "magnetic_order": "none"}, "notes_on_the_results": {"notes": ["Without the coupling, neither edge is a threefold level that lies clear of the other bands, so no split-off energy is given."]}, "run_times": {"this_property": ["r²SCAN single point, 2 runs (70 atoms): 10 s (18 k-points) and 19 s (60 k-points) on 16 vCPUs (AMD EPYC).", "r²SCAN single point with band energies, 2 runs (70 atoms, 18 k-points): 15 s (bands at 10 k-points) and 30 s (bands at 47 k-points) on 16 vCPUs (AMD EPYC).", "r²SCAN+SOC single point with band energies (70 atoms, 18 k-points, with a search for the band edges over many further k-points): 33 s on 16 vCPUs (AMD EPYC).", "Together these used 29 vCPU-minutes."]}}